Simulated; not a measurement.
{"formula": "Rh5GeB2", "space_group": "Immm", "property": "Bader charges", "method": {"name": "r²SCAN, with Bader's analysis of the density", "program": "our DFT code", "known_error": "In our tests on over 100 crystals, our DFT code's and VASP's mean charges of an element differed by 0.01 e in the median, and by about 0.3 e at most, in perchlorates, where our DFT code's match a calculation with all the electrons."}, "notes": ["A Bader charge is not an oxidation state: in a salt it's usually smaller, and in an alloy it also counts how the atoms share the space.", "Our own script averages the atoms' charges, and gives any maximum of the density on a bond between two like atoms of a non-metal or metalloid to those atoms.", "Electrons between the atoms, as in an electride, count as an atom's unless the density has a maximum there."], "structure": {"cell": {"a": 3.15, "b": 5.457, "c": 11.503}, "sites": [["Rh", "2a", 0, 0, 0], ["Rh", "8l", 0, 0.2537, 0.3481], ["Ge", "2d", 0.5, 0, 0.5], ["B", "4i", 0, 0, 0.2006]], "relaxed_in": "r²SCAN", "starting_structure": "a calculated one from the Alexandria database"}, "values": {"mean_charges_e": {"Rh": -0.12, "Ge": 0.29, "B": 0.15}, "mean_basin_volumes_Å3": {"Rh": 14.3, "Ge": 14.3, "B": 6.4}}, "ground_state": {"method": "r²SCAN", "program": "our DFT code", "energy_above_hull_meV_per_atom": 85, "magnetic_order": "none"}, "run_times": {"this_property": ["Our DFT code, r²SCAN single point with Bader charges (8 atoms, 1,024 k-points): 25 s on 4 vCPUs (AMD EPYC)."]}}